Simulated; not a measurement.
{"formula": "CuAlS2", "space_group": "P-4m2", "property": "elastic stiffness", "method": {"name": "r²SCAN, from the stresses under strains of about 1% with the atoms relaxed, at 0 K", "program": "dft", "known_error": "In our tests of r²SCAN on semiconductors and insulators without moments, the bulk modulus was typically 6% from the measured one (167 crystals), and the shear modulus 4%, mostly too high (57)."}, "notes": ["The constants are the independent ones, in Voigt's notation, with x along a and y in the plane of a and b.", "The first three moduli are a polycrystal's, as Hill's means of Reuss's and Voigt's bounds, and they give the sound speeds and the Debye temperature. The hydrostatic bulk modulus is a single crystal's, in the limit of zero pressure. The minimum conductivity is Cahill's estimate of what vibrations alone would carry in the same solid fully disordered, at high temperature, and isn't the crystal's.", "An elastically stable crystal can still have unstable vibrations.", "The remaining notes are on the crystal's structure and ground state.", "r²SCAN puts Cu's and Ag's filled d levels too high, so such a compound's gap is typically 0.6 to 1.1 eV too narrow, and can close."], "values": {"bulk_modulus_GPa": 89.7, "shear_modulus_GPa": 37.6, "young_modulus_GPa": 99.0, "poisson_ratio": 0.32, "elastically_stable": true, "elastic_constants_GPa": {"C11": 158, "C12": 44.4, "C13": 71.6, "C33": 117, "C44": 49.5, "C66": 21.8}, "density_g_per_cm3": 3.5, "hydrostatic_bulk_modulus_GPa": 89.6, "bulk_modulus_bounds_GPa": [89.6, 89.8], "shear_modulus_bounds_GPa": [34.7, 40.5], "universal_anisotropy_index": 0.84, "bulk_over_shear_modulus": 2.38, "young_moduli_along_x_y_z_GPa": [114, 114, 66.1], "linear_compressibilities_along_x_y_z_per_TPa": [3.37, 3.37, 4.44], "longitudinal_sound_speed_km_per_s": 6.32, "transverse_sound_speed_km_per_s": 3.28, "mean_sound_speed_km_per_s": 3.67, "debye_temperature_K": 414, "minimum_lattice_thermal_conductivity_W_per_m_K": 1.0}, "measured": ["Measured on CuAlS2 (chalcopyrite, I-42d): bulk modulus 94 GPa.", "Measured on CuAlS2 (chalcopyrite, I-42d): density 3.47 g/cm³.", "Measured on CuAlS2 (I-42d): density 3.45 g/cm³."], "structure": {"cell": {"a": 3.709, "c": 5.326}, "sites": [["Cu", "1a", 0, 0, 0], ["Al", "1c", 0.5, 0.5, 0.5], ["S", "2g", 0, 0.5, 0.2529]], "relaxed_in": "r²SCAN", "starting_structure": "a calculated one from the Open Quantum Materials Database"}, "ground_state": {"method": "r²SCAN", "program": "dft", "energy_above_hull_meV_per_atom": 13, "magnetic_order": "none"}, "notes_on_the_results": {"notes": ["The remaining notes are on the crystal's structure and ground state.", "The crystal lies 13 meV per atom above another structure of this formula, a measured one (COD 9009930) in space group I-42d."]}, "run_times": {"this_property": ["r²SCAN relaxation in a fixed cell for the elastic constants, 5 runs (4 atoms, 256 k-points): from 12 s (3 steps) to 21 s (5 steps) on 4 vCPUs (AMD EPYC), summing to 82 s."]}}